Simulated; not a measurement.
{"formula": "Ba3LuCrS6", "space_group": "R-3c", "property": "altermagnetism and spin splitting", "method": {"name": "r²SCAN+rVV10", "program": "dft", "known_error": "Its classing of a given order agreed with a second analysis for all 137 antiferromagnets in our tests, and r²SCAN overstated the largest splitting by 40% in the one metal that we set against photoemission (Yang et al., arXiv:2405.12575)."}, "notes": ["The remaining notes are on the crystal's structure and ground state.", "Without a U, the gap in r²SCAN+rVV10 of a compound with moments on an open d shell can be several times too narrow.", "r²SCAN+rVV10 can choose the wrong magnetic order, or give one to a crystal that really has none."], "structure": {"cell": {"a": 11.931, "c": 13.345}, "sites": [["Ba", "18e", 0.3765, 0, 0.25], ["Lu", "6a", 0, 0, 0.25], ["Cr", "6b", 0, 0, 0], ["S", "36f", 0.0245, 0.1742, 0.3871]], "relaxed_in": "r²SCAN+rVV10", "starting_structure": "a guess, made by putting other elements into another crystal's structure, and relaxing or resizing it with learned potentials"}, "values": {"is_altermagnet": true, "largest_spin_moment_within_a_sphere_μB": 2.75, "wave_type": "g", "mean_splitting_in_the_top_1_eV_of_filled_states_eV": 0.012, "mean_splitting_in_the_bottom_1_eV_of_empty_states_eV": 0.015, "largest_splitting_in_those_filled_states_eV": 0.073, "is_clearly_below_other_sorts_of_order": true, "best_other_order_less_best_altermagnet_meV_per_magnetic_atom": 0.8}, "ground_state": {"method": "r²SCAN+rVV10", "program": "dft", "energy_above_hull_meV_per_atom": 0, "magnetic_order": "antiferromagnetic"}, "notes_on_the_results": {"notes": ["In the calculated order, spins are opposed in all of the Cr–Cr pairs at 6.67 Å and in all at 7.24 Å. The real crystal's pattern can be another.", "It is an altermagnet, of g-wave type. No translation or inversion takes one spin's atoms to the other's, but a twofold rotation does. So the two spins' bands are split, with a sign that changes across four surfaces through Γ. Of the orders that were searched, the best that isn't an altermagnet lies 0.8 meV per Cr higher. That compares the best order of each sort on the structure and k-points of the search's rougher runs, and so leaves out what each gains by relaxing. An order that alternates from cell to cell is no altermagnet. For each of the 3 distinct ways to double the cell, the one that is most like this order was also run, with no atom moved from this order's own relaxed structure. The lowest of those, which alternates across the (110) planes, lies 0.8 meV per Cr higher. The energy that is given for the best other order counts the lowest of the doubled cells too.", "The splittings leave out spin–orbit coupling, and are between each band and the same band of the other spin at its k-point. A mean splitting is over a mesh of 251 k-points that is skewed to keep off the planes where symmetry allows no splitting. The largest splitting found in the top 1 eV of the filled states is 0.073 eV, between −0.69 and −0.62 eV from the valence top, at a point near k = (0.16, 0.22, 0.8). Bands are paired in order of energy, which understates a splitting where they cross. Here k is in the reciprocal axes of the conventional cell."]}, "run_times": {"this_property": ["r²SCAN+rVV10 single point with band energies (22 atoms, 108 k-points, bands at 125 k-points, spin-polarised): 96 s on 16 vCPUs (Intel Xeon).", "r²SCAN+rVV10 single point, 4 runs (spin-polarised): from 15 s (22 atoms, 4×4×4 k-mesh) to 2.0 min (44 atoms, 32 k-points) on 16 vCPUs (Intel Xeon), summing to 3.5 min.", "Together these used 82 vCPU-minutes."]}}